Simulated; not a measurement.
{"formula": "EuCdGeSe4", "space_group": "Ama2", "property": "relaxed structure and ground state", "method": {"name": "B3LYP", "program": "our DFT code", "in_general": "The crystal is relaxed with density functional theory in our DFT code, a plane-wave PAW code, using B3LYP, a hybrid functional that was fitted to molecules, with a fifth of exact exchange, with spin. DFT starts from a learned potential's guess (PET-MAD or PET-OMat) where that lies near the starting structure, and from the starting structure too where the guess goes far. A few collinear magnetic orders are tried wherever a moment survives, and the relaxation keeps the starting symmetry unless such an order lowers it. All this is at 0 K, for perfectly ordered crystals, without zero-point energy, spin–orbit coupling, a Hubbard U or long-range dispersion forces. Here r²SCAN relaxes each crystal first and searches its magnetic orders. B3LYP then relaxes it again on a coarser k-mesh, and its energy is corrected to the usual mesh by the change that r²SCAN shows between the two. In HSE06, where we tested it, that leaves an error of about 2 meV per atom in an insulator, and up to 20 in a metal. Where both functionals give a crystal no moments and a gap of over 0.15 eV, and r²SCAN shows that the coarser mesh displaces its structure, that is corrected in the same way.", "caveats": ["With divalent europium a hybrid's gap can depend on the code. In HSE06, on the same structures of 18 such crystals, VASP's gap was 6 to about 75% narrower than that of our DFT code, with a median of 13%. The difference was mostly about 0.2 eV, so it matters most in narrow gaps. Our DFT code is probably nearer to HSE06's own result, since its all-electron and PAW gaps agreed within 3% in three such crystals, though no independent code has confirmed that."]}, "notes": ["Eu's 4f electrons are in the valence. Functionals often place such levels poorly, and we haven't tested B3LYP on them."], "values": {"volume_Å3_per_atom": 29.98, "density_g_per_cm3": 5.17, "formation_energy_eV_per_atom": -1.021, "band_gap_eV": 2.17, "least_direct_gap_eV": 2.17, "magnetic_order": "antiferromagnetic", "net_spin_moment_μB_per_formula_unit": 0.0, "largest_atomic_spin_moment_μB": 6.94}, "structure": {"cell": {"a": 11.137, "b": 11.029, "c": 6.834}, "sites": [["Eu", "4a", 0, 0, 0], ["Cd", "4b", 0.25, 0.1566, 0.4417], ["Ge", "4b", 0.25, 0.2797, 0.9952], ["Se", "4b", 0.25, 0.0927, 0.812], ["Se", "4b", 0.25, 0.4346, 0.7562], ["Se", "8c", 0.08, 0.2648, 0.2094]], "relaxed_in": "B3LYP", "starting_structure": "a measured one from the Crystallography Open Database", "before_relaxation": {"space_group": "Ama2", "cell": {"a": 10.752, "b": 10.627, "c": 6.674}, "sites": [["Eu", "4a", 0, 0, 0], ["Cd", "4b", 0.25, 0.1682, 0.4393], ["Ge", "4b", 0.25, 0.2798, 0.9868], ["Se", "4b", 0.25, 0.0885, 0.8016], ["Se", "4b", 0.25, 0.4365, 0.7431], ["Se", "8c", 0.0749, 0.2696, 0.2008]]}}, "measured": ["The calculation began from the structure of COD 7701945 (Xing et al., Dalton Transactions, 2019, doi:10.1039/C9DT03755A)."], "notes_on_the_results": {"notes": ["Relaxed EuCdGeSe₄: space group Ama2, 14 atoms in the primitive cell, 29.98 Å³ per atom, 5.17 g/cm³", "Neighbours: Eu has 8 Se (2 at 3.23, 4 at 3.37 and 2 at 3.39 Å). Cd has 4 Se (1 at 2.63, 2 at 2.74 and 1 at 2.76 Å) [CdSe₄, with angles of 87, 97, 102 and 132°]. Ge has 4 Se (1 at 2.36, 2 at 2.40 and 1 at 2.41 Å) [GeSe₄ tetrahedron, angles 104 to 118°]. Se1 has 1 Ge at 2.41 Å, 1 Cd at 2.63 Å (Ge–Se–Cd 106°) and 2 Eu at 3.23 Å. Se2 has 1 Ge at 2.36 Å, 1 Cd at 2.76 Å (Ge–Se–Cd 109°) and 2 Eu at 3.37 Å. Se3 has 1 Ge at 2.40 Å, 1 Cd at 2.74 Å (Ge–Se–Cd 81°) and 2 Eu at 3.37 and 3.39 Å. The shortest Cd–Ge distance is 3.34 Å.", "Formation energy: −1.021 eV per atom, from distorted bcc Eu (space group Cmme, antiferromagnetic in the lowest state that our search found in B3LYP), hcp Cd (space group P6_3/mmc), Ge (space group Fd-3m) and trigonal Se (space group P3_121).", "Magnetism: antiferromagnetic, with no net moment. Spins are opposed in half of the Eu–Eu pairs at 5.57 Å and in all at 6.49 Å. The spins form (120) layers 2.5 Å apart, two up and two down. The pairs that Se bridges at over 140° are Eu–Se–Eu at 6.49 Å (147°), all opposed. The moments within atomic spheres, whose radii are about 0.4 of each atom's shortest bond and so grow with it, are Eu ±6.94 μB. r²SCAN searched the magnetic orders from nine collinear starts, and its best with opposed spins was then relaxed in B3LYP, as were parallel spins. In B3LYP it lies 0.1 meV per Eu below them, which is too little to rank them. In r²SCAN itself, the best order with opposed spins lies 1.8 meV per Eu below parallel spins.", "r²SCAN had relaxed the crystal to 27.53 Å³ per atom.", "Band gap (B3LYP): 2.17 eV, direct. That is in the zone of the magnetic cell, which is twice as large as the crystal's primitive cell and folds its bands. On this structure r²SCAN's gap is 0.31 eV, and direct."]}, "run_times": {"this_calculation": ["The learned potential PET-OMat, first guess at the structure, which DFT may not use (14 atoms): 11 s on 4 vCPUs (AMD EPYC).", "Our DFT code, r²SCAN single point, 7 runs (spin-polarised): from 18 s (14 atoms, 32 k-points, light settings) to 57 s (28 atoms, 2×2×2 k-mesh) on 4 vCPUs, summing to 3.7 min.", "Our DFT code, r²SCAN single point, 12 runs (spin-polarised): from 11 s (28 atoms, 16 k-points, light settings) to 2.0 min (28 atoms, 48 k-points) on 16 vCPUs, summing to 7.2 min.", "Our DFT code, r²SCAN relaxation (14 atoms, 108 k-points, spin-polarised, 5 steps): 32 s on 16 vCPUs (AMD EPYC).", "Our DFT code, B3LYP single point, 2 runs (28 atoms, spin-polarised): 73 s (2×2×2 k-mesh) and 84 s (9 k-points) on 32 vCPUs (Intel Xeon).", "Our DFT code, B3LYP single point (14 atoms, 16 k-points, spin-polarised): 93 s on 16 vCPUs (Intel Xeon).", "Our DFT code, PBEsol+U single point, 2 runs (spin-polarised): 11 s (14 atoms, 12 k-points) and 25 s (28 atoms, 9 k-points) on 4 vCPUs (AMD EPYC).", "Our DFT code, B3LYP single point (28 atoms, 2×2×2 k-mesh, spin-polarised): 9.4 min on 32 vCPUs (AMD EPYC).", "Our DFT code, B3LYP single point (14 atoms, 16 k-points, spin-polarised): 4.0 min on 16 vCPUs (Intel Xeon).", "Our DFT code, B3LYP relaxation (28 atoms, 2×2×2 k-mesh, spin-polarised, 6 steps): 2.9 min on 32 vCPUs (Intel Xeon).", "Our DFT code, B3LYP relaxation (14 atoms, 16 k-points, spin-polarised, 6 steps): 3.1 min on 16 vCPUs (AMD EPYC).", "Our DFT code, r²SCAN single point with band energies, 2 runs (28 atoms, 48 k-points, spin-polarised): 3.5 min (bands at 80 k-points) and 4.5 min (bands at 25 k-points) on 16 vCPUs (Intel Xeon).", "Our DFT code, B3LYP single point with band energies (28 atoms, 9 k-points, bands at 4 k-points, spin-polarised): 8.2 min on 32 vCPUs (Intel Xeon).", "Together these used 19 vCPU-hours."]}}